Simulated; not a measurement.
{"formula": "Sc2TiIn3", "space_group": "Cmmm", "property": "orbital make-up of the electronic states", "method": {"name": "r²SCAN, with Löwdin's projections of the states", "program": "our DFT code", "known_error": "In our tests on 61 crystals, our DFT code and VASP agreed within 0.05 eV on a centre and 1 point on a share nine times in ten, but another choice of orbitals often changes a share by 10 to 60% of itself, and typically moves a centre by 0.1 eV, or by 0.3 for an early metal's d and 0.7 for a metal's p."}, "notes": ["Our DFT code projects the states on free atoms' orbitals, made orthogonal by Löwdin's method, and our own script averages over energy, so counts and shares are approximate.", "A shell's centre is the mean energy of the middle 80% of its filled states, over all its element's atoms, and its marks are the means around their 10% and 90% points. Its count includes its share of the bonds, so a formally empty shell has one too.", "Energies are from the Fermi level, and states are counted down to −17 eV. A shell may have gaps between its marks, so its centre is a mean and needn't be a level. Weight in a distant band can pull a mark far out, and the centre too.", "Densities of states are of both spins, and are converged to about 5%, except beside narrow peaks and in dips. Those at the Fermi level are averaged over about 0.1 eV, so beside a steep edge they take in its tail.", "The rest of the states lies in shells that aren't named, such as most elements' outer s, or in no orbital, as between the atoms. Most metals' empty p shells aren't projected on, so their neighbours' counts and shares take in part of that weight.", "The d shell of Sc is wide enough to take in part of the neighbours' states, so its weight in the filled states and at the Fermi level can be too high.", "These states are calculated without spin–orbit coupling, which would split In 5p.", "The remaining notes are on the crystal's structure and ground state.", "r²SCAN can give a metal moments that are too large, or that the real one lacks, and can choose the wrong order."], "values": {"filled_shells": {"Sc 3d": {"electrons_per_atom": 1.9, "centre_eV": -1.46, "lower_mark_eV": -4.6, "upper_mark_eV": -0.3}, "Ti 3d": {"electrons_per_atom": 2.9, "centre_eV": -1.43, "lower_mark_eV": -3.6, "upper_mark_eV": -0.3}, "In 5s": {"electrons_per_atom": 1.1, "centre_eV": -6.04, "lower_mark_eV": -8.4, "upper_mark_eV": -2.8}, "In 5p": {"electrons_per_atom": 2.5, "centre_eV": -2.75, "lower_mark_eV": -6.6, "upper_mark_eV": -0.9}}, "states_at_the_fermi_level_per_eV_per_atom": 0.43, "mean_states_per_eV_per_atom_in_ranges_from_the_fermi_level": {"−1.5 to 0 eV": 0.66, "−0.3 to 0 eV": 0.51, "0 to 0.3 eV": 0.39, "0 to 1.5 eV": 0.79}, "shares_at_the_fermi_level_percent": {"Sc 3d": 48, "Ti 3d": 28, "In 5p": 16, "In 5s": 2, "the rest": 6}, "states_at_the_fermi_level_per_eV_per_atom_of_its_element": {"Sc 3d": 0.62, "Ti 3d": 0.72, "In 5s": 0.02, "In 5p": 0.14}}, "structure": {"cell": {"a": 4.398, "b": 13.197, "c": 8.787}, "sites": [["Sc", "2a", 0, 0, 0], ["Sc", "2d", 0, 0, 0.5], ["Sc", "4i", 0, 0.3341, 0], ["Ti", "4j", 0, 0.3278, 0.5], ["In", "4l", 0, 0.5, 0.2558], ["In", "8n", 0, 0.1678, 0.255]], "relaxed_in": "r²SCAN", "starting_structure": "a calculated one from the Alexandria database"}, "ground_state": {"method": "r²SCAN", "program": "our DFT code", "energy_above_hull_meV_per_atom": 0, "magnetic_order": "ferromagnetic"}, "notes_on_the_results": {"notes": ["Within 1.5 eV of the Fermi level the density of states, per eV and atom and averaged over about 0.1 eV, is highest (1.32) at +1.05 eV. Within 1.5 eV of the Fermi level it is lowest (0.38) at +0.20 eV."]}, "run_times": {"this_property": ["Our DFT code, r²SCAN single point with density of states (12 atoms, 324 k-points, 2,048-point k-mesh for the density of states, spin-polarised): 1.9 min on 16 vCPUs (AMD EPYC)."]}}